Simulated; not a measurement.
{"formula": "EuHf(PO4)2", "space_group": "C2/m", "property": "electric field gradients and quadrupole couplings", "method": {"name": "r²SCAN", "program": "dft", "known_error": "In our tests on 74 crystals, none a known magnet or with a U, 83 quadrupole couplings lay typically 10% from the measured ones, but small ones can be far off, and in four salts with nearly degenerate d orbitals Fe's Mössbauer splittings were mostly 1.6 to 3 times too large."}, "notes": ["The gradients are for atoms at rest. Vzz is the tensor's principal value of largest size. A coupling is the size of eQVzz/h, for the isotope's tabulated quadrupole moment Q (Stone, IAEA, INDC(NDS)-0833, 2021). A site's number counts its element's sites in the structure's order.", "Spin–orbit coupling is left out, which can move the gradients at and beside Eu and Hf. In our tests it moved some heavy elements' by next to nothing, and Bi's in Bi₂Se₃ by over half.", "We haven't compared a gradient at Eu with measurement, so the known error doesn't cover it.", "The gradients are those of the magnetic state, whose order, uneven filling of the orbitals or slight distortion can give a site a gradient or an asymmetry that the structure's symmetry forbids. Where it makes a site's atoms differ, the largest is given. An NQR line leaves out the hyperfine field of that order, which would split it.", "The remaining notes are on the crystal's structure and ground state.", "r²SCAN can make the volume of a compound of divalent Eu 5% too small.", "r²SCAN puts europium's filled 4f states too high, so the real gap may be much wider than r²SCAN's.", "With spin–orbit coupling a gap in r²SCAN is usually too narrow, so it needn't be nearer the real one than the gap without.", "r²SCAN can choose the wrong magnetic order, or give one to a crystal that really has none."], "caution": "The crystal's structure or ground state is in some doubt; see the notes after the results.", "structure": {"cell": {"a": 8.321, "b": 5.324, "c": 7.497, "beta": 92.39}, "sites": [["Eu", "2a", 0, 0, 0], ["Hf", "2c", 0, 0, 0.5], ["P", "4i", 0.3635, 0, 0.7287], ["O", "4i", 0.2357, 0, 0.5755], ["O", "4i", 0.2987, 0, 0.913], ["O", "8j", 0.0306, 0.2627, 0.2971]], "relaxed_in": "r²SCAN", "starting_structure": "a calculated one, made by putting other elements into a structure from the Materials Project or the Crystallography Open Database and relaxing it with the learned potential PET-OMat"}, "values": {"sites": {"Eu": {"Vzz_1e21_V_per_m2": -12.8, "asymmetry": 0.8, "isotope": "151Eu", "quadrupole_coupling_size_MHz": 278, "highest_NQR_line_MHz": 76.1}, "Hf": {"Vzz_1e21_V_per_m2": -19.4, "asymmetry": 0.35, "isotope": "177Hf", "quadrupole_coupling_size_MHz": 1583, "highest_NQR_line_MHz": 335}, "P": {"Vzz_1e21_V_per_m2": -3.19, "asymmetry": 0.01}, "O1": {"Vzz_1e21_V_per_m2": 9.09, "asymmetry": 0.13, "Vzz_axis": "towards a neighbouring P", "isotope": "17O", "quadrupole_coupling_size_MHz": 5.63, "highest_NQR_line_MHz": 1.68}, "O2": {"Vzz_1e21_V_per_m2": 7.58, "asymmetry": 0.18, "Vzz_axis": "towards a neighbouring P", "isotope": "17O", "quadrupole_coupling_size_MHz": 4.69, "highest_NQR_line_MHz": 1.4}, "O3": {"Vzz_1e21_V_per_m2": 8.74, "asymmetry": 0.21, "Vzz_axis": "towards a neighbouring P", "isotope": "17O", "quadrupole_coupling_size_MHz": 5.41, "highest_NQR_line_MHz": 1.61}}}, "ground_state": {"method": "r²SCAN", "program": "dft", "energy_above_hull_meV_per_atom": 11, "magnetic_order": "ferromagnetic", "kind_of_order_is_decided_in_this_method": false}, "notes_on_the_results": {"notes": ["By Löwdin's projections, O1's p orbital along the axis of Vzz holds 1.55 electrons, and the two across it 1.77 each on average; O2's p orbital along the axis of Vzz holds 1.56 electrons, and the two across it 1.75 each on average; O3's p orbital along the axis of Vzz holds 1.55 electrons, and the two across it 1.77 each on average. These counts move charge from anions to cations, so they compare only between sites with like neighbours, and to about 0.03 electron. In our tests such counts followed large changes of a gradient, but not always those of about 10%.", "The remaining notes are on the crystal's structure and ground state.", "Another structure of this formula, one built by analogy with a form of SrTiP₂O₈, in space group C2/c, lies 7 meV per atom below the crystal.", "Going by its formulas, the lowest mixture of competing phases holds more trivalent Eu than the crystal does. r²SCAN binds that ion too weakly, and so puts the crystal too low against that mixture.", "The magnetic order is undecided, since the lowest states are too close to rank with confidence."]}, "run_times": {"this_property": ["r²SCAN single point with electric field gradients (12 atoms, 240 k-points, spin-polarised): 79 s on 16 vCPUs (Intel Xeon).", "r²SCAN single point (12 atoms, 240 k-points, spin-polarised): 74 s on 16 vCPUs (Intel Xeon).", "Together these used 41 vCPU-minutes."]}}